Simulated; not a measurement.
{"formula": "RbCrUO6", "space_group": "P2_1/c", "property": "magnetic ordering temperature, exchange couplings and magnons", "method": {"name": "r²SCAN+U (U = 1 eV on Cr and 1 eV on uranium) fit to collinear orders' energies, with a classical Monte Carlo", "program": "The DFT code and UppASD 6.0.2", "known_error": "On oxides and fluorides with a U it was mostly too low, and came within a quarter of the measured ordering temperature for 7 of 9 in our first test but only 1 of 11 in a second, where it gave 0.1 to 2 times the measured one, and it was far too high for a ferromagnetic iodide."}, "notes": ["These values belong to the calculated collinear order, which may well not be the real one, and another order would have others.", "The couplings are from the energies of collinear orders, with the relaxed crystal held. 14 runs were made, in cells of up to 72 atoms. The k-meshes have 12 to 24 points.", "The model leaves out anisotropy, which can hold a collinear order against a small gain.", "The Curie–Weiss temperature is much rougher than an ordering temperature, and can have the wrong sign where couplings compete.", "A coupling's neighbours are the number of such pairs that an atom of its first site has, on average.", "With the same couplings, quantum spins S would have mean-field and Curie–Weiss temperatures (S + 1)/S times as large as these classical ones.", "With a U the couplings and magnons may still be too strong. Classical spins order too low, which can hide that in the temperature.", "The values leave out spin–orbit coupling.", "The remaining notes are on the crystal's structure and ground state.", "In our tests on oxides, the gap in r²SCAN with a U missed measured ones by 0.5 eV on average, and was about as often too wide as too narrow.", "With spin–orbit coupling a gap in r²SCAN+U is usually too narrow, so it needn't be nearer the real one than the gap without.", "r²SCAN+U can choose the wrong magnetic order, or give one to a crystal that really has none."], "caution": "Some of these results are doubtful; see the notes after them.", "structure": {"cell": {"a": 6.979, "b": 8.331, "c": 10.511, "beta": 105.92}, "sites": [["Rb", "4e", 0.0394, 0.2364, 0.3617], ["Cr", "4e", 0.3849, 0.8578, 0.4441], ["U", "4e", 0.4863, 0.0199, 0.1774], ["O", "4e", 0.1552, 0.6306, 0.9331], ["O", "4e", 0.2221, 0.0617, 0.1204], ["O", "4e", 0.2503, 0.0219, 0.7614], ["O", "4e", 0.4178, 0.7092, 0.7865], ["O", "4e", 0.4592, 0.0611, 0.3957], ["O", "4e", 0.4705, 0.6592, 0.5068]], "relaxed_in": "r²SCAN+U (U = 1 eV on Cr and 1 eV on uranium)", "starting_structure": "a measured one from the Crystallography Open Database"}, "values": {"neel_temperature_K": 9.1, "mean_field_temperature_K": 53, "curie_weiss_temperature_K": 39, "model_keeps_the_order": false, "magnon_bandwidth_meV": null, "mean_spins_with_what_they_induce_μB": {"Cr": 1.0}, "chief_couplings": [{"pair": "Cr–Cr", "distance_Å": 2.92, "neighbours": 1, "spins": "parallel", "J_meV": 11.4}, {"pair": "Cr–Cr", "distance_Å": 5.55, "neighbours": 2, "spins": "opposed", "J_meV": 0.06}, {"pair": "Cr–Cr", "distance_Å": 6.2, "neighbours": 1, "spins": "parallel", "J_meV": 0.47}, {"pair": "Cr–Cr", "distance_Å": 6.34, "neighbours": 2, "spins": "opposed", "J_meV": -1.0}, {"pair": "Cr–Cr", "distance_Å": 7.13, "neighbours": 2, "spins": "opposed", "J_meV": 0.01}]}, "ground_state": {"method": "r²SCAN+U", "program": "dft", "energy_above_hull_meV_per_atom": 0, "magnetic_order": "antiferromagnetic"}, "notes_on_the_results": {"notes": ["They are fitted to E = −Σ J e·e over pairs of unit vectors, so a positive J favours parallel spins. There are 7 couplings, out to 7.1 Å, which take in those of longer bonds. Of the couplings, 2 are too small to tell from none, and taken as none. The fit misses the energies by 0.00 meV per spin, where those energies span 14 meV per spin.", "All of one atom's couplings add up to: Cr +13.6 meV. In such a sum each counts as positive where it favours this order. In the model, parallel spins lie 1.8 meV per spin above this order, with the structure held.", "Cooled in UppASD, the model ends in another collinear order, 0.01 meV per spin below this order. That gain is 0.2% of the cooled state's energy. In that state the Cr–Cr pairs at 7.13 Å that are opposed in this order have a mean cosine of +1.00.", "In a classical Monte Carlo (UppASD) the cooled state orders at 9.1 K, against 53 K in mean field. That state isn't the collinear order that was calculated, but is nearly level with it and has no net moment either, so its temperatures are taken for the crystal's. In one direction its order has next to no stiffness, since its layers or chains are hardly coupled or since couplings cancel, and a lone layer or chain of such spins never quite orders. So the Monte Carlo's figure is only an estimate: the temperature at which the order spreads across the finite sample that was simulated, or across one of its layers. Whether and where the real crystal orders would depend on its anisotropy and on quantum fluctuations, which are left out.", "The remaining notes are on the crystal's structure and ground state.", "The ground state's band edges weren't searched for again with spin–orbit coupling, so its gap with that may be too wide."]}, "run_times": {"this_property": ["r²SCAN+U single point, 14 runs (spin-polarised): from 44 s (36 atoms, 24 k-points) to 2.6 min (72 atoms, 12 k-points) on 16 vCPUs (AMD EPYC), summing to 24 min.", "UppASD, classical Heisenberg Monte Carlo temperature scan with the model's ground state and spin waves (4 spins and 16 couplings per cell, supercells of some thousands of spins): 93 s on 16 vCPUs (AMD EPYC).", "Together these used 6.8 vCPU-hours."]}}